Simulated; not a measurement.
{"formula": "WCoP", "space_group": "Pnma", "property": "dilute substitutional solute", "of": {"solute": "Si"}, "method": {"name": "r²SCAN supercell, relaxed in a fixed cell and corrected for its strain", "program": "dft", "known_error": "In pure non-magnetic metals, plain r²SCAN missed 22 measured heats of solution by 0.13 eV on average and up to 0.5, 32 changes of volume by 0.6 Å³ and up to 3.8, with transition metals' the worst, and 18 bindings with a vacancy by 0.07 eV and up to 0.2, and all three heats at saturation were 0.3 to 0.7 eV too high; no compound was checked."}, "notes": ["One atom of Si took the place of one of P or W or Co in a supercell of 72 atoms that repeats every 9.6 Å, and the atoms were relaxed in the fixed cell. Each of three unlike sites was calculated.", "The values leave out spin–orbit coupling.", "The remaining notes are on the crystal's structure and ground state.", "r²SCAN puts the magnetic metals Cr, Fe and Co too low in energy beside many of their compounds, so one that has been made can seem unstable, most of all where that element is among its competing phases."], "structure": {"cell": {"a": 5.751, "b": 3.732, "c": 6.679}, "sites": [["W", "4c", 0.0333, 0.25, 0.1682], ["Co", "4c", 0.1396, 0.25, 0.569], ["P", "4c", 0.2681, 0.25, 0.8786]], "relaxed_in": "r²SCAN", "starting_structure": "a calculated one from the Materials Project"}, "values": {"replaces": "P", "heat_of_solution_from_its_element_eV": -0.65, "chemical_potential_of_the_replaced_atom_for_that_heat_from_its_element_eV": -0.88, "heat_of_solution_at_saturation_eV": 0.27, "change_of_volume_Å3_per_solute_atom": 1.0}, "ground_state": {"method": "r²SCAN", "program": "dft", "energy_above_hull_meV_per_atom": 7, "magnetic_order": "none"}, "notes_on_the_results": {"notes": ["Its heat of solution on P is −0.65 eV, counted from Si (space group Fd-3m), so dissolving it gives off heat. That is for the growth of the host that favours the solute most, with a chemical potential, counted from the element at 0 K, of −0.88 eV for P, in equilibrium with elemental W, solid Co₂P (structure by analogy) and solid WCoP₂ from OQMD. The heat would be 2.11 eV on W and 2.61 eV on Co, in the growth that favours each. At saturation the heat on P is 0.27 eV, with chemical potentials, counted from the elements at 0 K, of −0.91 eV for Si and −0.88 eV for P, in equilibrium with elemental W, solid Co₂P (structure by analogy), solid WCoP₂ from OQMD and solid WCoSi from our own calculations. That heat depends on how stable solid Co₂P, solid WCoP₂ and solid WCoSi really are, for which only a predicted structure was used. The higher the heat at saturation, the less dissolves.", "With the Si on P, relaxing moves the nearest atoms: 4 Co by 0.03 Å outwards on average; 3 W by 0.02 Å outwards on average. The Si stays on the site, and as nearest neighbours has 4 Co at 2.21 to 2.32 Å and 5 W at 2.43 to 2.60 Å. By the cell's stress and the host's bulk modulus, each atom of Si would swell the crystal by 1.0 Å³, or 9% of a mean atom's volume. This state has no moments, and no run started with one on the solute.", "On W the Si would change the volume by +1.8 Å³, and has 5 P at 2.33 to 2.82 Å, 6 Co at 2.39 to 3.13 Å and 3 W at 2.79 Å. On Co it would change the volume by +3.8 Å³, and has 4 P at 2.35 to 2.42 Å, 6 W at 2.59 to 2.75 Å and 2 Co at 2.67 Å.", "No site between the atoms was calculated. Each cell was relaxed again after the Si had been pushed 0.3 Å off its place, so that no symmetry could hold it. That gained no more than 0.02 eV. A lower form may still have been missed. Zero-point motion and the entropy of vibrations are left out."]}, "run_times": {"this_property": ["Choice of a supercell: 2 s on 16 vCPUs (AMD EPYC).", "r²SCAN single point, 9 runs: from 49 s (12 atoms, 1,080 k-points) to 6.3 min (72 atoms, 180 k-points) on 16 vCPUs (AMD EPYC), summing to 29 min.", "r²SCAN relaxation in a fixed cell, 9 runs (72 atoms, 18 k-points): from 55 s (4 steps) to 2.0 min (9 steps) on 16 vCPUs (AMD EPYC), summing to 13 min.", "Together these used 11 vCPU-hours.", "Its runs, timed or not, include those on the perfect crystal, but not any shared ones behind its elements' energies and its competing phases."]}}